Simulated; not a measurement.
{"formula": "Ag2HgGeTe3Se", "space_group": "Cm", "property": "Seebeck coefficient against doping and temperature", "of": {"carriers": "holes"}, "method": {"name": "Boltzmann equation at a constant relaxation time, on r²SCAN's bands with spin–orbit coupling and without rVV10", "program": "The DFT code and BoltzTraP2 26.3.1", "known_error": "In our tests on six undoped semimetals at 300 K, it had the wrong sign in four, and missed the measured coefficients by 9 to 177 μV/K. In our tests on 18 doped crystals with gaps under 1 eV in r²SCAN, it missed 76 measured coefficients by 24 μV/K in the median, and nine in ten by under 100."}, "notes": ["BoltzTraP2 interpolated the bands from 382 k-points that symmetry leaves distinct, and misses further points near the edges by about 2 meV.", "The undoped values hang on the gap, and the coefficient above all on the assumption that electrons and holes have the same relaxation time.", "Each mass is that of one parabolic band with as many holes and the same conductivity or Seebeck coefficient. Those are of the holes alone, and count the undoped crystal's own among them.", "The values without an axis are for grains of all orientations side by side. In so low a symmetry the axes are the conductivity's principal ones, which are found anew at each doping and temperature.", "While one sign of carrier conducts, the coefficient depends on how the relaxation time changes with energy, and not on its length. The second set of values has scattering in proportion to the density of states, which in doped crystals missed measurements by more, nearly always falling short, and sometimes had the wrong sign.", "Doping only moves the Fermi level in the static crystal's bands, which is crude at 10²¹ per cm³. Phonon drag and polarons are left out, and whether the crystal can be so doped or so heated isn't calculated.", "The remaining notes are on the crystal's structure and ground state.", "The ground state's two gaps alone don't show whether spin–orbit coupling has inverted the bands.", "r²SCAN+rVV10 puts Cu's and Ag's filled d levels too high, so such a compound's gap is typically 0.6 to 1.1 eV too narrow, and can close.", "With spin–orbit coupling a gap in r²SCAN+rVV10 is usually too narrow, unless the bands are inverted, so it needn't be nearer the real one than the gap without."], "caution": "Some of these results are doubtful; see the notes after them.", "values": {"net_doping_per_cm3": [1e+18, 1e+19, 1e+20, 1e+21], "seebeck_coefficient_microvolt_per_K": {"300 K": [107, 167, 86, 46], "600 K": [-76, 77, 168, 86], "900 K": [-89, -45, 183, 118]}, "seebeck_coefficient_with_scattering_by_density_of_states_microvolt_per_K": {"300 K": [26, 67, 10, 4], "600 K": [-104, -48, 32, 12], "900 K": [-98, -93, -7, 21]}, "seebeck_coefficient_by_axis_microvolt_per_K": {"best conducting": {"300 K": [144, 159, 80, 44], "600 K": [-55, 93, 158, 79], "900 K": [-89, -43, 174, 109]}, "second": {"300 K": [138, 165, 84, 48], "600 K": [-49, 113, 163, 90], "900 K": [-123, -15, 193, 122]}, "third": {"300 K": [-67, 209, 105, 49], "600 K": [-140, -8, 198, 93], "900 K": [-53, -78, 186, 125]}}, "conductivity_over_relaxation_time_1e18_per_ohm_m_s": {"300 K": [0.18, 0.81, 4.9, 35], "600 K": [1.1, 1.1, 4.6, 33], "900 K": [3.0, 2.8, 4.6, 30]}, "conductivity_over_relaxation_time_by_axis_1e18_per_ohm_m_s": {"best conducting": {"300 K": [0.25, 1.2, 6.5, 41], "600 K": [1.3, 1.4, 5.9, 39], "900 K": [3.7, 3.5, 5.7, 35]}, "second": {"300 K": [0.19, 0.93, 5.4, 36], "600 K": [1.0, 1.1, 5.0, 35], "900 K": [2.8, 2.6, 4.8, 32]}, "third": {"300 K": [0.087, 0.29, 2.8, 26], "600 K": [0.88, 0.72, 2.8, 25], "900 K": [2.6, 2.4, 3.2, 24]}}, "undoped_seebeck_coefficient_microvolt_per_K": {"300 K": -72, "600 K": -93, "900 K": -94}, "undoped_seebeck_coefficient_with_scattering_by_density_of_states_microvolt_per_K": {"300 K": -95, "600 K": -108, "900 K": -99}, "undoped_seebeck_coefficient_by_axis_microvolt_per_K": {"best conducting": {"300 K": -21, "600 K": -73, "900 K": -93}, "second": {"300 K": -42, "600 K": -75, "900 K": -130}, "third": {"300 K": -208, "600 K": -144, "900 K": -55}}, "undoped_conductivity_over_relaxation_time_1e18_per_ohm_m_s": {"300 K": 0.17, "600 K": 1.1, "900 K": 3.0}, "undoped_conductivity_over_relaxation_time_by_axis_1e18_per_ohm_m_s": {"best conducting": {"300 K": 0.21, "600 K": 1.3, "900 K": 3.7}, "second": {"300 K": 0.17, "600 K": 1.1, "900 K": 2.8}, "third": {"300 K": 0.12, "600 K": 0.91, "900 K": 2.6}}, "undoped_carriers_of_each_sign_per_cm3": {"300 K": 6.4e+17, "600 K": 5.8e+18, "900 K": 2e+19}, "fermi_level_below_the_valence_band_top_eV": {"300 K": [-0.03, 0.04, 0.15, 0.38], "600 K": [-0.06, -0.02, 0.12, 0.36], "900 K": [-0.08, -0.06, 0.07, 0.33]}, "conductivity_mass_in_electron_masses": {"300 K": [0.3, 0.35, 0.58, 0.81], "600 K": [0.48, 0.5, 0.62, 0.86], "900 K": [0.64, 0.65, 0.7, 0.92]}, "seebeck_mass_in_electron_masses": {"300 K": [0.3, 0.35, 0.65, 1.6], "600 K": [0.55, 0.57, 0.81, 1.5], "900 K": [0.86, 0.87, 1.0, 1.5]}, "highest_power_factor_over_relaxation_time_1e10_W_per_m_K2_s": {"300 K": 7.5, "600 K": 25, "900 K": 42}, "doping_at_that_power_factor_per_cm3": {"300 K": 1e+21, "600 K": 1e+21, "900 K": 1e+21}, "seebeck_coefficient_at_that_power_factor_microvolt_per_K": {"300 K": 46, "600 K": 88, "900 K": 120}, "with_a_coefficient_of_at_least_100_microvolt_per_K": {"highest_power_factor_over_relaxation_time_1e10_W_per_m_K2_s": {"300 K": 3.1, "600 K": 24}, "doping_at_that_power_factor_per_cm3": {"300 K": 5e+19, "600 K": 7e+20}, "seebeck_coefficient_at_that_power_factor_microvolt_per_K": {"300 K": 100, "600 K": 100}}, "gap_of_these_bands_eV": 0.08}, "structure": {"cell": {"a": 8.817, "b": 8.832, "c": 7.516, "beta": 125.12}, "sites": [["Ag", "4b", 0, 0.2281, 0], ["Hg", "2a", 0.5677, 0, 0.4985], ["Ge", "2a", 0.0339, 0, 0.4704], ["Te", "2a", 0.669, 0, 0.2062], ["Te", "4b", 0.1263, 0.2314, 0.7312], ["Se", "2a", 0.1574, 0, 0.2621]], "relaxed_in": "r²SCAN+rVV10", "starting_structure": "a calculated one from the Open Quantum Materials Database"}, "ground_state": {"method": "r²SCAN+rVV10", "program": "dft", "energy_above_hull_meV_per_atom": 27, "magnetic_order": "none"}, "notes_on_the_results": {"notes": ["The undoped crystal's own electrons and holes change the coefficient by 10 μV/K or more up to 10¹⁸ per cm³ at 300 K, up to 10¹⁹ at 600 K and up to 10²⁰ at 900 K, and the second set's often at heavier doping and lower temperature too. Those values, of which some even have their sign reversed, hang on the gap, and on giving electrons and holes the same relaxation time. r²SCAN usually makes a gap too narrow. HSE06 gives these bands a gap of 0.38 eV.", "The bands have a gap of 0.08 eV, against a gap of 0.18 eV without spin–orbit coupling. A narrow gap or an overlap can change much with the method, and these results with it.", "Within 0.3 eV of their top, the valence bands have maxima at Γ (one valley) and at a point near k = (1, 0, −0.45) (one valley, with one spin, 0.26 eV lower). Here k is in the reciprocal axes of the conventional cell. Valleys with a barrier of under 15 meV between them count as one. Where the coupling parts the spins, a valley that is named for a point may lie beside it.", "The highest power factor is sought among the dopings of 10¹⁷ to 10²¹ per cm³ that give the coefficient the carriers' own sign, and leave the Fermi level within 0.5 eV of the gap. At 300 K it is still rising at one of those limits. At 300 and 600 K its coefficient is under 100 μV/K in size, so the carriers' own conduction of heat would leave a poor thermoelectric.", "The remaining notes are on the crystal's structure and ground state.", "The crystal's relaxation moved far from the starting structure."]}, "run_times": {"this_property": ["r²SCAN single point, 2 runs (8 atoms): 7 s (36 k-points) and 22 s (180 k-points) on 4 vCPUs (Intel Xeon).", "r²SCAN single point with band energies (8 atoms, 100 k-points, bands at 146 k-points): 20 s on 16 vCPUs (Intel Xeon).", "r²SCAN single point with band energies, 2 runs (8 atoms, 100 k-points, bands at 5 k-points): 19 s each on 4 vCPUs (Intel Xeon).", "r²SCAN+SOC single point with band energies, 4 runs (8 atoms, 75 k-points): from 54 s (bands at 53 k-points) to 3.3 min (bands at 162 k-points) on 16 vCPUs, summing to 7.3 min.", "BoltzTraP2, band interpolation and Boltzmann transport (8 atoms, 10 bands, 382 irreducible k-points): 17 s on 4 vCPUs (Intel Xeon).", "BoltzTraP2, band interpolation and search for valleys (8 atoms, 10 bands, 382 irreducible k-points): 15 s on 4 vCPUs (Intel Xeon).", "Together these used 2.1 vCPU-hours."]}}